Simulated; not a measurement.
{"material": "amorphous Si₆₄Ca₃₆ oxynitride with 44% N", "family": "silicate glasses and oxynitrides", "design": {"base": "Si", "second": "Ca", "second_percent": 36, "third": null, "third_percent": 0, "fourth": null, "fourth_percent": 0, "nitrogen": 44}, "nominal_atomic_percent": {"Ca": 15.36, "N": 25.23, "O": 32.11, "Si": 27.3}, "method": "One cell of this glass, which learned potentials quenched from the melt and DFT then relaxed. One cell's values scatter about the glass's. Springs kept the hot anions from pairing. So fast a quench leaves more disorder than a real glass has, and the composition may really crystallise or unmix. VASP then calculated the cells in r²SCAN+rVV10 at one k-point, without spin. A cell counts as relaxed if no force is over 0.15 eV/Å. A learned potential proposes how the ions follow a strain or a field, and directions in which it slides are pinned. That can leave one cell's modulus a fifth too high. The moduli are Voigt's averages, an upper bound. Neighbours are counted within 1.32 times the cation's usual distance to its three nearest anions, and their means are over the cations. The mean bond length averages each kind of bond's median. The formation energy is from the elements' crystals and molecules, whose runs had their own cutoff and k-meshes, with no correction. The electrons' responses are plain r²SCAN's. The spectrum is of independent electrons on a finer mesh, with the empty bands raised by HSE06's shift. Tauc's line is fitted where α is 30,000 to 200,000 per cm, and no gap is given where it ends well below the cells' lowest transitions. The index is at 633 nm, from ε∞ in a finite field, with that spectrum's dispersion.", "check_against_measurements": {"summary": "Against measurements on dense films and bulk glasses of oxides and oxynitrides, this method's mean error, and its root-mean-square error in a change, were: density 1% low and 5% (45 cases); Young's modulus 18% low and 21% (29 cases); index 1% high and 3% (34 cases); dielectric constant κ 3% low and 37% (76 cases); Tauc gap 13% low and 23% (31 cases, and 1 with no value). Over amorphous materials of all sorts, they were 1% high and 2% for 50 bond lengths, and 1% high and 13% for 53 coordination numbers. No formation energy or thermal conductivity was compared.", "properties": {"density": {"bar": "met", "least_change_taken_as_resolved": "12%"}, "Young's modulus": {"bar": "missed, with an error in a change of 21% (23% among films), against a bar of 11% and 64% for predicting no change", "least_change_taken_as_resolved": "26%"}, "refractive index": {"bar": "missed, with an error in a change of 4.1% among films, against a bar of 3.5% and 19% for predicting no change", "least_change_taken_as_resolved": "7%"}, "dielectric constant κ": {"bar": "missed, with an error in a change of 37% (45% among films), against a bar of 15% and 90% for predicting no change", "least_change_taken_as_resolved": "45%"}, "Tauc gap": {"bar": "missed, with an error in a change of 23%, against a bar of 9% and 39% for predicting no change", "least_change_taken_as_resolved": "26%"}, "mean bond length": {"bar": "missed, with an error in a change of 2.7% among films, against a bar of 2% and 22% for predicting no change", "least_change_taken_as_resolved": "4%"}, "mean coordination number": {"bar": "missed, with an error in a change of 13% (15% among films), against a bar of 10% and 69% for predicting no change", "least_change_taken_as_resolved": "17%"}}}, "atoms_in_the_cell": {"Ca": 15, "N": 26, "O": 32, "Si": 28}, "density_g_per_cm3": 2.815, "youngs_modulus_gpa": 105.767, "mean_coordination": 4.628, "mean_bond_length_angstrom": 2.017, "formation_energy_ev_per_atom": -2.257, "static_dielectric_constant": 9.208, "refractive_index": 1.798, "tauc_gap_ev": 4.784, "bulk_modulus_gpa": 79.816, "shear_modulus_gpa": 41.343, "electronic_dielectric_constant": 3.154, "hse06_gap_between_levels_at_gamma_ev": 3.915, "failures": [], "structure_from_the_learned_potential": {"cubic_cell_side_angstrom": 11.048, "positions_angstrom": {"Ca": [[10.304, 10.112, 4.425], [6.847, 1.783, 0.144], [10.031, 7.917, 1.753], [8.246, 8.186, 7.116], [10.702, 4.443, 1.558], [8.476, 4.592, 6.949], [5.191, 5.771, 3.691], [4.074, 1.882, 2.649], [3.796, 9.97, 10.247], [6.405, 0.128, 5.26], [2.671, 7.371, 1.112], [2.465, 4.221, 6.965], [2.839, 8.699, 4.727], [7.661, 3.702, 3.366], [10.215, 2.344, 9.193]], "N": [[4.735, 5.773, 8.425], [8.756, 5.752, 2.907], [8.902, 8.436, 3.781], [9.288, 6.43, 5.727], [10.601, 7.057, 9.471], [9.575, 3.456, 5.203], [4.754, 3.375, 7.03], [6.303, 5.165, 1.684], [7.25, 2.224, 6.387], [3.7, 5.309, 0.036], [10.956, 1.114, 10.997], [9.739, 10.834, 2.116], [7.395, 10.79, 7.912], [7.829, 6.248, 8.597], [3.88, 0.302, 8.305], [7.391, 7.831, 1.5], [1.508, 3.342, 0.362], [5.738, 6.917, 10.47], [10.094, 4.647, 8.858], [6.376, 9.588, 10.295], [8.715, 0.887, 4.395], [6.06, 4.211, 9.91], [0.995, 4.532, 3.886], [8.892, 5.742, 0.259], [3.469, 3.204, 9.287], [10.669, 8.597, 6.515]], "O": [[9.416, 1.497, 7.147], [0.431, 0.02, 6.473], [6.299, 9.719, 3.261], [6.378, 4.456, 5.09], [2.342, 9.396, 6.935], [0.709, 6.045, 7.08], [1.293, 9.85, 3.508], [1.046, 2.452, 5.406], [8.271, 2.164, 1.893], [2.507, 0.998, 10.37], [8.889, 8.999, 9.11], [5.324, 2.119, 4.534], [5.328, 0.376, 1.394], [4.675, 9.816, 5.957], [4.895, 8.717, 1.267], [3.021, 6.595, 3.487], [2.864, 0.642, 5.835], [0.796, 6.535, 2.078], [0.492, 9.661, 8.818], [2.019, 0.982, 1.88], [4.927, 3.02, 1.042], [8.57, 0.047, 10.565], [10.453, 9.346, 0.049], [1.755, 5.154, 9.237], [3.71, 10.297, 3.044], [7.907, 2.236, 9.135], [10.62, 2.384, 3.025], [6.826, 7.246, 4.204], [0.869, 7.127, 4.723], [3.159, 7.787, 9.944], [2.231, 9.546, 0.979], [1.666, 1.945, 7.861]], "Si": [[0.319, 5.739, 8.683], [0.72, 9.604, 7.214], [10.434, 8.732, 9.587], [6.368, 5.855, 9.284], [7.775, 6.032, 1.488], [7.7, 10.157, 9.468], [1.417, 6.081, 3.537], [11.04, 3.3, 4.376], [10.862, 7.015, 6.0], [3.607, 10.585, 6.862], [6.244, 8.294, 0.265], [5.827, 3.069, 5.784], [2.546, 4.173, 10.414], [9.956, 10.938, 0.466], [1.398, 1.648, 0.416], [5.294, 4.479, 0.471], [8.597, 6.773, 4.242], [1.47, 1.254, 6.363], [4.148, 6.551, 9.869], [7.819, 1.355, 7.81], [2.997, 1.58, 8.914], [2.146, 10.426, 2.288], [9.296, 1.261, 2.794], [5.095, 10.081, 2.171], [8.866, 2.005, 5.638], [7.355, 8.455, 3.112], [9.164, 5.889, 9.664], [4.85, 3.997, 8.591]]}}, "structure_relaxed_by_dft": {"cubic_cell_side_angstrom": 11.012, "positions_angstrom": {"Ca": [[10.268, 10.079, 4.444], [6.799, 1.756, 0.15], [10.024, 7.955, 1.794], [8.213, 8.177, 7.061], [10.658, 4.448, 1.551], [8.432, 4.566, 6.922], [5.164, 5.752, 3.691], [4.04, 1.901, 2.654], [3.779, 9.956, 10.235], [6.408, 0.13, 5.256], [2.676, 7.356, 1.122], [2.448, 4.193, 6.982], [2.848, 8.658, 4.717], [7.622, 3.676, 3.343], [10.173, 2.328, 9.199]], "N": [[4.717, 5.752, 8.386], [8.737, 5.731, 2.893], [8.862, 8.41, 3.81], [9.248, 6.39, 5.723], [10.568, 7.026, 9.431], [9.545, 3.458, 5.167], [4.74, 3.341, 7.007], [6.283, 5.155, 1.683], [7.241, 2.229, 6.369], [3.694, 5.304, 0.035], [10.912, 1.112, 10.991], [9.69, 10.755, 2.114], [7.383, 10.747, 7.858], [7.809, 6.235, 8.543], [3.869, 0.299, 8.285], [7.386, 7.823, 1.49], [1.489, 3.343, 0.367], [5.726, 6.92, 10.417], [10.061, 4.623, 8.815], [6.345, 9.59, 10.259], [8.696, 0.869, 4.394], [6.046, 4.205, 9.877], [0.994, 4.491, 3.808], [8.846, 5.699, 0.241], [3.457, 3.198, 9.259], [10.636, 8.554, 6.498]], "O": [[9.402, 1.509, 7.138], [0.432, 0.014, 6.45], [6.288, 9.716, 3.244], [6.384, 4.464, 5.094], [2.348, 9.355, 6.908], [0.719, 6.006, 7.044], [1.279, 9.8, 3.521], [1.034, 2.439, 5.378], [8.215, 2.119, 1.888], [2.497, 1.006, 10.353], [8.855, 8.956, 9.07], [5.342, 2.133, 4.493], [5.265, 0.385, 1.371], [4.684, 9.782, 5.93], [4.88, 8.687, 1.269], [3.009, 6.566, 3.472], [2.868, 0.64, 5.809], [0.793, 6.527, 2.05], [0.498, 9.637, 8.793], [2.001, 0.989, 1.903], [4.893, 3.013, 1.033], [8.551, 0.044, 10.517], [10.416, 9.302, 0.048], [1.757, 5.133, 9.204], [3.69, 10.261, 3.055], [7.87, 2.221, 9.121], [10.568, 2.351, 2.996], [6.79, 7.216, 4.18], [0.849, 7.087, 4.689], [3.136, 7.776, 9.904], [2.219, 9.523, 0.985], [1.664, 1.947, 7.833]], "Si": [[0.322, 5.713, 8.65], [0.727, 9.564, 7.188], [10.403, 8.696, 9.549], [6.355, 5.846, 9.246], [7.754, 6.021, 1.48], [7.678, 10.124, 9.423], [1.409, 6.051, 3.507], [11.004, 3.277, 4.335], [10.822, 6.974, 5.975], [3.611, 10.545, 6.839], [6.236, 8.286, 0.257], [5.82, 3.068, 5.767], [2.541, 4.164, 10.392], [9.923, 10.886, 0.466], [1.39, 1.65, 0.435], [5.28, 4.472, 0.47], [8.566, 6.739, 4.237], [1.47, 1.249, 6.336], [4.13, 6.544, 9.821], [7.799, 1.353, 7.784], [2.991, 1.577, 8.892], [2.126, 10.395, 2.303], [9.255, 1.225, 2.785], [5.066, 10.057, 2.17], [8.855, 2.003, 5.62], [7.332, 8.439, 3.108], [9.129, 5.864, 9.619], [4.842, 3.977, 8.564]]}}, "run_times": ["melt and quench on the learned potential PET-MAD-S 1.6 (with VASP's single points, to correct its pressure), 6 runs (96 to 103 atoms): 6,271 to 9,327 s each on 4 vCPUs (AMD EPYC).", "r²SCAN+rVV10 relaxation in VASP, 6 runs (96 to 103 atoms): 266 to 814 s each on 16 vCPUs (AMD EPYC, Intel Xeon).", "r²SCAN response to a field in VASP, 4 runs (101 to 103 atoms): 828 to 2,192 s each on 16 vCPUs (AMD EPYC, Intel Xeon).", "r²SCAN+rVV10 force constants in VASP, 4 runs (101 to 103 atoms): 607 to 811 s each on 16 vCPUs (AMD EPYC).", "r²SCAN+rVV10 elastic constants in VASP, 6 runs (96 to 103 atoms): 601 to 1,449 s each on 16 vCPUs (AMD EPYC, Intel Xeon).", "HSE06 levels in VASP, 4 runs (101 to 103 atoms): 180 to 328 s each on 16 vCPUs (AMD EPYC, Intel Xeon).", "r²SCAN optical spectrum in VASP, 4 runs (101 to 103 atoms): 601 to 1,071 s each on 16 vCPUs (AMD EPYC, Intel Xeon)."]}